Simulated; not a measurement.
{"formula": "CaAl9ZrO15(BO3)", "space_group": "P6_3/m", "property": "vacancy", "of": {"defect": "Ca vacancy", "charge": 0}, "method": {"name": "r²SCAN supercell, relaxed in a fixed cell", "program": "dft", "known_error": "In 25 pure metals the vacancy's energy was 0.3 eV from the measured one on average and up to 1.1 eV off, and five vacancies other than O's in compounds with a gap were 0.2 to 1.1 eV too low; no alloy or metallic compound was checked, and of magnetic compounds only two oxides, whose O vacancies were 0.3 and 0.9 eV too high."}, "notes": ["It is in a supercell of 120 atoms that repeats every 8.7 Å.", "In the compound the chemical potential of Ca is at most its element's, and wherever it is lower, the vacancy costs less by as much.", "Only the neutral defect was calculated, though in a crystal with a gap a charged one may cost less.", "The remaining notes are on the crystal's structure and ground state.", "The gap in r²SCAN is typically 20 to 30% too narrow, by our tests."], "caution": "Some of these results are doubtful; see the notes after them.", "values": {"formation_energy_with_its_atom_put_in_its_element_eV": 10.21, "the_same_with_no_atom_moved_eV": 10.68, "element_as": "fcc Ca (space group Fm-3m)", "change_of_net_moment_muB": 2.0}, "structure": {"cell": {"a": 8.723, "c": 8.463}, "sites": [["Ca", "2b", 0, 0, 0], ["Al", "6h", 0.005, 0.3371, 0.25], ["Al", "12i", 0.0182, 0.3614, 0.5782], ["Zr", "2c", "1/3", "2/3", 0.25], ["B", "2d", "2/3", "1/3", 0.25], ["O", "6h", 0.1098, 0.781, 0.25], ["O", "6h", 0.5525, 0.3987, 0.25], ["O", "12i", 0.1071, 0.8071, 0.5821], ["O", "12i", 0.118, 0.5229, 0.0927]], "relaxed_in": "r²SCAN", "starting_structure": "a calculated one from the Materials Project"}, "ground_state": {"method": "r²SCAN", "program": "dft", "energy_above_hull_meV_per_atom": 0, "magnetic_order": "none"}, "notes_on_the_results": {"notes": ["Relaxing moves the nearest atoms: 6 O by 0.09 Å outwards.", "The crystal's gap in r²SCAN is 5.46 eV, and the vacancy leaves 2.0 empty states about 0.2 eV above the valence band.", "Many real oxides, nitrides and halides trap a hole on one or two anions beside a cation's vacancy, and a functional without exact exchange tends to spread it. So such a vacancy's empty levels may lie much deeper in the gap, and nothing here shows that it is a shallow acceptor.", "A learned potential (PET-OMat) gave DFT its first guess. It finds the crystal itself ready to distort, which may be its own error, so it didn't look for other minima, and one may be lower. A further starting structure for DFT had a new bond between two of the vacancy's anions. That gave no clearly lower form. Also relaxed: the same site from a starting structure with bonded anions, 1.58 eV higher (its largest move is O's 0.61 Å and its shortest new contact is O–O at 1.55 Å).", "The remaining notes are on the crystal's structure and ground state.", "The crystal's relaxation began in space group P6_3 with 60 atoms in the primitive cell, and ended within 0.03 Å of the higher symmetry of space group P6_3/m."]}, "run_times": {"this_property": ["The learned potential PET-OMat, relaxations of a supercell with a vacancy (119 atoms, 1 defect position): 97 s on 16 vCPUs (AMD EPYC).", "r²SCAN relaxation in a fixed cell, 4 runs (18 k-points): from 38 s (119 atoms, 6 steps) to 2.0 min (119 atoms, 11 steps) on 16 vCPUs (AMD EPYC), summing to 5.0 min.", "r²SCAN single point, 9 runs: from 10 s (60 atoms, 36 k-points) to 1.9 min (119 atoms, 18 k-points, spin-polarised) on 16 vCPUs (AMD EPYC), summing to 10 min.", "Together these used 4.4 vCPU-hours.", "Its runs, timed or not, include those on the perfect crystal, but not any shared ones behind its element's energy."]}}